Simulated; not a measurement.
{"formula": "Fe3Rh4Ge", "space_group": "P4/mmm", "property": "orbital make-up of the electronic states", "method": {"name": "r²SCAN, with Löwdin's projections of the states", "program": "our DFT code", "known_error": "In our tests on 61 crystals, our DFT code and VASP agreed within 0.05 eV on a centre and 1 point on a share nine times in ten, but another choice of orbitals often changes a share by 10 to 60% of itself, and typically moves a centre by 0.1 eV, or by 0.3 for an early metal's d and 0.7 for a metal's p."}, "notes": ["Our DFT code projects the states on free atoms' orbitals, made orthogonal by Löwdin's method, and our own script averages over energy, so counts and shares are approximate.", "A shell's centre is the mean energy of the middle 80% of its filled states, over all its element's atoms, and its marks are the means around their 10% and 90% points. Its count includes its share of the bonds, so a formally empty shell has one too.", "Energies are from the Fermi level, and states are counted down to −12 eV, or −17 for Ge 4s and Ge 4p. A shell may have gaps between its marks, so its centre is a mean and needn't be a level. Weight in a distant band can pull a mark far out, and the centre too.", "Densities of states are of both spins, and are converged to about 5%, except beside narrow peaks and in dips. Those at the Fermi level are averaged over about 0.1 eV, so beside a steep edge they take in its tail.", "The rest of the states lies in shells that aren't named, such as most elements' outer s, or in no orbital, as between the atoms. Most metals' empty p shells aren't projected on, so their neighbours' counts and shares take in part of that weight.", "The remaining notes are on the crystal's structure and ground state.", "r²SCAN puts the magnetic metals Cr, Fe and Co too low in energy beside many of their compounds, so one that has been made can seem unstable, most of all where that element is among its competing phases.", "r²SCAN can give a metal moments that are too large, or that the real one lacks, and can choose the wrong order."], "caution": "The crystal's structure or ground state is in some doubt; see the notes after the results.", "structure": {"cell": {"a": 4.051, "c": 6.499}, "sites": [["Fe", "1a", 0, 0, 0], ["Fe", "1b", 0, 0, 0.5], ["Fe", "1c", 0.5, 0.5, 0], ["Rh", "4i", 0, 0.5, 0.2545], ["Ge", "1d", 0.5, 0.5, 0.5]], "relaxed_in": "r²SCAN", "starting_structure": "a calculated one from the Alexandria database"}, "values": {"filled_shells": {"Fe 3d": {"electrons_per_atom": 6.4, "centre_eV": -3.98, "lower_mark_eV": -5.7, "upper_mark_eV": -1.4}, "Rh 4d": {"electrons_per_atom": 8.4, "centre_eV": -3.16, "lower_mark_eV": -5.6, "upper_mark_eV": -1.2}, "Ge 4s": {"electrons_per_atom": 1.4, "centre_eV": -10.17, "lower_mark_eV": -11.3, "upper_mark_eV": -4.0}, "Ge 4p": {"electrons_per_atom": 2.9, "centre_eV": -4.9, "lower_mark_eV": -6.9, "upper_mark_eV": -1.5}}, "states_at_the_fermi_level_per_eV_per_atom": 0.37, "mean_states_per_eV_per_atom_in_ranges_from_the_fermi_level": {"−1.5 to 0 eV": 0.71, "−0.3 to 0 eV": 0.35, "0 to 0.3 eV": 0.44, "0 to 1.5 eV": 1.14}, "shares_at_the_fermi_level_percent": {"Fe 3d": 43, "Rh 4d": 41, "Ge 4p": 6, "Ge 4s": 1, "the rest": 10}, "states_at_the_fermi_level_per_eV_per_atom_of_its_element": {"Fe 3d": 0.42, "Rh 4d": 0.3, "Ge 4s": 0.025, "Ge 4p": 0.16}}, "ground_state": {"method": "r²SCAN", "program": "our DFT code", "energy_above_hull_meV_per_atom": 20, "magnetic_order": "ferrimagnetic", "kind_of_order_is_decided_in_this_method": false}, "notes_on_the_results": {"notes": ["Within 1.5 eV of the Fermi level the density of states, per eV and atom and averaged over about 0.1 eV, is highest (1.55) at +0.65 eV. It stays above half of that from +0.33 to +1.48 eV. Within 1.5 eV of the Fermi level it is lowest (0.34) at −0.20 eV.", "The remaining notes are on the crystal's structure and ground state.", "The magnetic order is undecided, since the lowest states are too close to rank with confidence."]}, "run_times": {"this_property": ["Our DFT code, r²SCAN single point with density of states (8 atoms, 486 k-points, 2,560-point k-mesh for the density of states, spin-polarised): 33 s on 16 vCPUs (AMD EPYC)."]}}